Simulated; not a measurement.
{"formula": "Ti2CoIr2CuGa2", "space_group": "P-4m2", "property": "electric field gradients and quadrupole couplings", "method": {"name": "r²SCAN", "program": "dft", "known_error": "These runs use the DFT code's usual PAW data, as the ground state did."}, "notes": ["The gradients are for atoms at rest. Vzz is the tensor's principal value of largest size. A coupling is the size of eQVzz/h, for the isotope's tabulated quadrupole moment Q (Stone, IAEA, INDC(NDS)-0833, 2021). A site's number counts its element's sites in the structure's order.", "Spin–orbit coupling is left out, which can move the gradients at and beside Ir. In our tests it moved some heavy elements' by next to nothing, and Bi's in Bi₂Se₃ by over half.", "The gradients are those of the magnetic state, whose order, uneven filling of the orbitals or slight distortion can give a site a gradient or an asymmetry that the structure's symmetry forbids. Where it makes a site's atoms differ, the largest is given. An NQR line leaves out the hyperfine field of that order, which would split it.", "The remaining notes are on the crystal's structure and ground state.", "r²SCAN puts the magnetic metals Cr, Fe and Co too low in energy beside many of their compounds, so one that has been made can seem unstable, most of all where that element is among its competing phases.", "r²SCAN can give a metal moments that are too large, or that the real one lacks, and can choose the wrong order."], "caution": "Some of these results are doubtful; see the notes after them.", "structure": {"cell": {"a": 4.266, "c": 6.047}, "sites": [["Ti", "2g", 0, 0.5, 0.2458], ["Co", "1a", 0, 0, 0], ["Ir", "1b", 0.5, 0.5, 0], ["Ir", "1d", 0, 0, 0.5], ["Cu", "1c", 0.5, 0.5, 0.5], ["Ga", "2g", 0, 0.5, 0.7512]], "relaxed_in": "r²SCAN", "starting_structure": "a calculated one from the Open Quantum Materials Database"}, "values": {"sites": {"Ti": {"Vzz_1e21_V_per_m2": -0.46, "asymmetry": 0.96, "isotope": "49Ti", "quadrupole_coupling_size_MHz": 2.74, "highest_NQR_line_MHz": 0.53}, "Co": {"Vzz_1e21_V_per_m2": 0.15, "asymmetry": 0.0, "isotope": "59Co", "quadrupole_coupling_size_MHz": 1.49, "highest_NQR_line_MHz": 0.318}, "Ir1": {"Vzz_1e21_V_per_m2": 2.8, "asymmetry": 0.0, "Vzz_axis": "along c", "isotope": "191Ir", "quadrupole_coupling_size_MHz": 55.2, "highest_NQR_line_MHz": 27.6}, "Ir2": {"Vzz_1e21_V_per_m2": -2.99, "asymmetry": 0.0, "Vzz_axis": "along c", "isotope": "191Ir", "quadrupole_coupling_size_MHz": 59.1, "highest_NQR_line_MHz": 29.5}, "Cu": {"Vzz_1e21_V_per_m2": -0.34, "asymmetry": 0.0, "isotope": "63Cu", "quadrupole_coupling_size_MHz": 1.78, "highest_NQR_line_MHz": 0.892}, "Ga": {"Vzz_1e21_V_per_m2": -0.65, "asymmetry": 0.79, "isotope": "69Ga", "quadrupole_coupling_size_MHz": 2.67, "highest_NQR_line_MHz": 1.47}}}, "ground_state": {"method": "r²SCAN", "program": "dft", "energy_above_hull_meV_per_atom": 26, "magnetic_order": "antiferromagnetic"}, "notes_on_the_results": {"notes": ["At Ir2, a coarser mesh of k-points changes the gradient by 8%.", "By Löwdin's projections in the DFT code, Ir1's d orbitals hold 8.06 electrons, and dxy + dx²−y² − (dxz + dyz)/2 − dz² is −0.04, with z along the axis of Vzz; Ir2's d orbitals hold 8.11 electrons, and dxy + dx²−y² − (dxz + dyz)/2 − dz² is +0.05, with z along the axis of Vzz. These counts move charge from anions to cations, so they compare only between sites with like neighbours, and to about 0.03 electron. A positive imbalance makes Vzz more positive, but uneven p orbitals, which aren't counted, often outweigh it.", "The gradient at Ir1 and Ir2 is less sure than the known error says.", "At Ti, Co, Cu and Ga, a coarser mesh of k-points may change the gradient by up to a quarter, or by 0.04 × 10²¹ V/m² where it is small.", "Where the asymmetry is near 1, Vzz's sign and axis say little."]}, "run_times": {"this_property": ["r²SCAN single point with electric field gradients (16 atoms, 864 k-points, spin-polarised): 1.7 min on 16 vCPUs (Intel Xeon).", "r²SCAN single point with electric field gradients on a coarser k-mesh as a check (16 atoms, 392 k-points, spin-polarised): 2.6 min on 4 vCPUs (Intel Xeon).", "r²SCAN single point (16 atoms, 384 k-points, spin-polarised): 85 s on 16 vCPUs (AMD EPYC).", "Together these used 60 vCPU-minutes."]}}